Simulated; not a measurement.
{"material": "bilayer TaPtTe₅", "family": "van der Waals bilayers", "design": {"layer": "TaPtTe5"}, "joint": "bilayer TaPtTe₅", "method": "Two layers in vacuum, at 0 K, with their atoms and lattice relaxed in r²SCAN+rVV10 (PAW, 500 eV, and 700 eV for the lattice). They are also pressed up to 1.2 Å closer and relaxed again, and the lower minimum is kept. Stiffnesses are those between the layers' centres of mass, with each plane of atoms free to move as a whole, and that for shear is the mean of two directions. The parted layers keep the joint's lattice. Where a crystal has two unlike gaps that alternate, only one is calculated. Band gaps are found on a k-mesh, where any spin–orbit shift is r²SCAN's, and any shift to HSE06 is interpolated from a mesh that may be coarser. Energies and forces have no spin–orbit coupling or dipole correction. No other stacking, magnetic order or charge-density wave is sought.", "check_against_measurements": {"summary": "Against the shear modes of few-layer graphene, hBN and 18 stacks of chalcogenides, measured by Raman scattering or pump and probe, the mean shear stiffness was 38% off in a change between two of them, and it met the check's bar only without Bi₂Te₃ (Zhao et al., 2014), which had been set aside beforehand. It was too low in every case, and by 26 to 62% in the tellurides, among them MnBi₂Te₄ (Bartram et al., 2022), the only magnet or ternary, and one crystal's softer direction was threefold off (Froehlicher et al., 2017). Against breathing modes the normal stiffness was too low in 17 of 20 crystals, and most of its error is from Bi₂Te₃ and MnBi₂Te₄, whose measurements others contradict. The gap was 0.15 Å wider on average than 26 bulk crystals' (Crystallography Open Database), or 0.08 Å without the four whose outermost atoms are pnictogens. The work of separation missed its bar, and at 0.19 J/m² off in a change did no better than predicting none.", "properties": {"shear stiffness": {"bar": "met", "least_change_taken_as_resolved": "40%"}, "normal stiffness": {"bar": "missed, with an error in a change of 76% on all 20 crystals, against a bar of 28%, and 104% for predicting no change", "least_change_taken_as_resolved": "80%"}, "gap between the layers": {"bar": "missed, with an error in a change of 0.33 Å, against a bar of 0.15, and 0.64 for predicting no change", "least_change_taken_as_resolved": "0.35 Å"}}, "failed": {"work of separation": "an error in a change of 0.19 J/m², against a bar of 0.10 and 0.19 for predicting no change"}}, "start": "The layers began as they lie in a library's structure of the crystal, in space group 63, which a learned potential had relaxed. Their gap began at 2.61 Å. Once relaxed, they were pressed 1.2 Å closer and relaxed again, which led to the same energy, within 0.002 J/m².", "spins": "The calculation has no spin polarisation.", "k_mesh": [14, 4], "values": {"normal_stiffness_GPa_per_nm": 51.7, "breathing_mode_per_cm": 22.4, "breathing_mode_share_of_rigid_motion": 1.0, "shear_stiffness_GPa_per_nm": 10.0, "shear_modes_per_cm": [8.2, 11.3], "gap_between_outermost_nuclei_angstrom": 2.361, "nearest_atoms": "Te–Te", "nearest_distance_angstrom": 4.04, "work_of_separation_J_per_m2": 0.317, "rigid_pull_angstrom_and_J_per_m2": [[-0.36, 0.0512], [-0.18, 0.0107], [0.0, 0.0], [0.18, 0.0076], [0.36, 0.0257], [0.54, 0.0493], [0.72, 0.0749], [0.9, 0.1005], [1.08, 0.1248]], "one_layer_as_it_lies_in_the_joint": {"method": "r²SCAN+rVV10 without spin–orbit coupling", "band_gap_eV": 0}, "bilayer": {"method": "r²SCAN+rVV10 without spin–orbit coupling", "band_gap_eV": 0}}, "structure_before_relaxing": {"lattice_angstrom": [[3.8153, 0.0, 0.0], [0.0, 15.6854, 0.0], [0.0, 0.0, 25.92]], "symbols": ["Ta", "Te", "Te", "Te", "Te", "Te", "Pt", "Pt", "Te", "Te", "Te", "Te", "Te", "Ta", "Ta", "Te", "Te", "Te", "Te", "Te", "Pt", "Pt", "Te", "Te", "Te", "Te", "Te", "Ta"], "positions_angstrom": [[1.908, 3.921, 9.346], [1.908, 6.553, 8.012], [0.0, 3.921, 7.216], [1.908, 1.29, 8.012], [0.0, 2.336, 10.833], [0.0, 5.506, 10.833], [0.0, 7.843, 9.436], [0.0, 0.0, 9.436], [1.908, 9.133, 10.86], [0.0, 10.179, 8.039], [1.908, 14.395, 10.86], [0.0, 13.349, 8.039], [0.0, 11.764, 11.656], [1.908, 11.764, 9.526], [0.0, 3.921, 16.394], [0.0, 6.553, 15.06], [1.908, 3.921, 14.264], [0.0, 1.29, 15.06], [1.908, 2.336, 17.881], [1.908, 5.506, 17.881], [1.908, 7.843, 16.484], [1.908, 0.0, 16.484], [0.0, 9.133, 17.908], [1.908, 10.179, 15.087], [0.0, 14.395, 17.908], [1.908, 13.349, 15.087], [1.908, 11.764, 18.704], [0.0, 11.764, 16.574]], "layer": [0, 0, 0, 0, 0, 0, 0, 0, 0, 0, 0, 0, 0, 0, 1, 1, 1, 1, 1, 1, 1, 1, 1, 1, 1, 1, 1, 1]}, "structure": {"lattice_angstrom": [[3.7506, 0.0, 0.0], [0.0, 15.4696, 0.0], [0.0, 0.0, 25.92]], "symbols": ["Ta", "Te", "Te", "Te", "Te", "Te", "Pt", "Pt", "Te", "Te", "Te", "Te", "Te", "Ta", "Ta", "Te", "Te", "Te", "Te", "Te", "Pt", "Pt", "Te", "Te", "Te", "Te", "Te", "Ta"], "positions_angstrom": [[1.875, 3.867, 9.441], [1.875, 6.469, 8.096], [0.0, 3.867, 7.302], [1.875, 1.266, 8.096], [0.0, 2.287, 10.933], [0.0, 5.448, 10.933], [0.0, 7.736, 9.555], [0.0, -0.002, 9.555], [1.875, 8.989, 11.013], [0.0, 10.017, 8.156], [1.875, 14.215, 11.013], [0.0, 13.187, 8.156], [0.0, 11.602, 11.78], [1.875, 11.602, 9.646], [0.0, 3.867, 16.274], [0.0, 6.48, 14.907], [1.875, 3.867, 14.14], [0.0, 1.255, 14.907], [1.875, 2.282, 17.764], [1.875, 5.453, 17.764], [1.875, 7.733, 16.365], [1.875, 0.002, 16.365], [0.0, 9.001, 17.824], [1.875, 10.022, 14.987], [0.0, 14.204, 17.824], [1.875, 13.183, 14.987], [1.875, 11.602, 18.618], [0.0, 11.602, 16.479]], "layer": [0, 0, 0, 0, 0, 0, 0, 0, 0, 0, 0, 0, 0, 0, 1, 1, 1, 1, 1, 1, 1, 1, 1, 1, 1, 1, 1, 1]}, "run_times": ["r²SCAN+rVV10 relaxation of the lattice in the DFT code, 2 runs (28 atoms): 406 to 609 s each on 16 vCPUs (AMD EPYC).", "r²SCAN+rVV10 relaxation, 3 runs (14 to 28 atoms): 45 to 145 s each on 16 vCPUs (AMD EPYC, Intel Xeon).", "r²SCAN+rVV10 single points, 15 runs (28 atoms): 58 to 1,044 s each on 16 vCPUs (AMD EPYC, Intel Xeon).", "r²SCAN+rVV10 band edges, 2 runs (14 to 28 atoms): 20 to 30 s each on 16 vCPUs (AMD EPYC)."]}